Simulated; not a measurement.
{"formula": "ZnPt3O6", "space_group": "Cmmm", "property": "Seebeck coefficient against doping and temperature", "of": {"carriers": "holes"}, "method": {"name": "Boltzmann equation at a constant relaxation time, on HSE06's bands with spin–orbit coupling, as our own script fitted them to its levels and r²SCAN's", "program": "The DFT code and BoltzTraP2 26.3.1", "known_error": "In our tests on 16 doped crystals with gaps under 1 eV in r²SCAN, it missed 66 measured coefficients by 20 μV/K in the median, and nine in ten by under 70."}, "notes": ["BoltzTraP2 interpolated the bands from 495 k-points that symmetry leaves distinct, and misses further points near the edges by about 1 meV.", "Each mass is that of one parabolic band with as many holes and the same conductivity or Seebeck coefficient. Those are of the holes alone, and count the undoped crystal's own among them.", "While one sign of carrier conducts, the coefficient depends on how the relaxation time changes with energy, and not on its length. The second set of values has scattering in proportion to the density of states, which in doped crystals missed measurements by more, nearly always falling short, and sometimes had the wrong sign.", "The highest power factor is sought among the dopings of 10¹⁷ to 10²¹ per cm³ that give the coefficient the carriers' own sign, and leave the Fermi level within 0.5 eV of the gap.", "Doping only moves the Fermi level in the static crystal's bands, which is crude at 10²¹ per cm³. Phonon drag and polarons are left out, and whether the crystal can be so doped or so heated isn't calculated.", "The remaining notes are on the crystal's structure and ground state.", "The gap of an oxide of Zn, Cd, In or tetravalent Sn in r²SCAN is often half the real one."], "caution": "Some of these results are doubtful; see the notes after them.", "values": {"net_doping_per_cm3": [1e+18, 1e+19, 1e+20, 1e+21], "seebeck_coefficient_microvolt_per_K": {"300 K": [680, 482, 282, 66], "600 K": [711, 512, 312, 99], "900 K": [637, 528, 329, 118]}, "seebeck_coefficient_with_scattering_by_density_of_states_microvolt_per_K": {"300 K": [715, 517, 319, 99], "600 K": [750, 552, 351, 133], "900 K": [630, 564, 366, 151]}, "seebeck_coefficient_by_axis_microvolt_per_K": {"a": {"300 K": [588, 389, 187, -35], "600 K": [618, 424, 222, 5], "900 K": [-837, 164, 241, 33]}, "b": {"300 K": [610, 411, 210, 3], "600 K": [638, 448, 247, 45], "900 K": [-832, 106, 267, 69]}, "c": {"300 K": [681, 482, 282, 66], "600 K": [711, 513, 313, 99], "900 K": [684, 528, 329, 118]}}, "conductivity_over_relaxation_time_1e18_per_ohm_m_s": {"300 K": [0.042, 0.42, 4.2, 42], "600 K": [0.042, 0.42, 4.2, 41], "900 K": [0.05, 0.41, 4.1, 40]}, "conductivity_over_relaxation_time_by_axis_1e18_per_ohm_m_s": {"a": {"300 K": [0.0003, 0.0029, 0.026, 0.063], "600 K": [0.00014, 0.0014, 0.013, 0.052], "900 K": [0.0019, 0.0011, 0.0087, 0.044]}, "b": {"300 K": [0.00023, 0.0023, 0.021, 0.077], "600 K": [0.00013, 0.0013, 0.012, 0.068], "900 K": [0.0027, 0.0013, 0.0092, 0.061]}, "c": {"300 K": [0.13, 1.3, 13, 130], "600 K": [0.13, 1.3, 13, 120], "900 K": [0.14, 1.2, 12, 120]}}, "undoped_seebeck_coefficient_microvolt_per_K": {"600 K": 356, "900 K": 339}, "undoped_seebeck_coefficient_with_scattering_by_density_of_states_microvolt_per_K": {"600 K": -338, "900 K": 218}, "undoped_seebeck_coefficient_by_axis_microvolt_per_K": {"a": {"600 K": -1098, "900 K": -824}, "b": {"600 K": -1083, "900 K": -798}, "c": {"600 K": 824, "900 K": 585}}, "undoped_conductivity_over_relaxation_time_1e18_per_ohm_m_s": {"600 K": 0.00034, "900 K": 0.023}, "undoped_conductivity_over_relaxation_time_by_axis_1e18_per_ohm_m_s": {"a": {"600 K": 9.4e-05, "900 K": 0.0051}, "b": {"600 K": 0.00015, "900 K": 0.0073}, "c": {"600 K": 0.00076, "900 K": 0.058}}, "undoped_carriers_of_each_sign_per_cm3": {"600 K": 5200000000000000.0, "900 K": 4.1e+17}, "fermi_level_below_the_valence_band_top_eV": {"300 K": [-0.15, -0.09, -0.03, 0.08], "600 K": [-0.33, -0.22, -0.09, 0.08], "900 K": [-0.52, -0.35, -0.16, 0.08]}, "conductivity_mass_in_electron_masses": {"300 K": [0.67, 0.67, 0.67, 0.67], "600 K": [0.67, 0.67, 0.67, 0.68], "900 K": [0.68, 0.68, 0.68, 0.7]}, "seebeck_mass_in_electron_masses": {"300 K": [4.3, 4.2, 4.1, 2.3], "600 K": [2.7, 2.7, 2.6, 1.8], "900 K": [2.0, 2.0, 2.0, 1.5]}, "highest_power_factor_over_relaxation_time_1e10_W_per_m_K2_s": {"300 K": 42, "600 K": 59, "900 K": 70}, "doping_at_that_power_factor_per_cm3": {"300 K": 3e+20, "600 K": 4e+20, "900 K": 5e+20}, "seebeck_coefficient_at_that_power_factor_microvolt_per_K": {"300 K": 185, "600 K": 188, "900 K": 188}, "gap_of_these_bands_eV": 1.12}, "structure": {"cell": {"a": 7.112, "b": 9.937, "c": 3.173}, "sites": [["Zn", "2a", 0, 0, 0], ["Pt", "2b", 0.5, 0, 0], ["Pt", "4f", 0.25, 0.25, 0.5], ["O", "4j", 0, 0.1493, 0.5], ["O", "8p", 0.211, 0.3722, 0]], "relaxed_in": "r²SCAN", "starting_structure": "a calculated one from the Materials Project"}, "ground_state": {"method": "r²SCAN", "program": "dft", "energy_above_hull_meV_per_atom": 0, "magnetic_order": "none"}, "notes_on_the_results": {"notes": ["The bands are r²SCAN's, corrected by a fit to HSE06's own levels at 58 k-points. Near the edges the fit misses a point that is left out of it by about 19 meV, on average.", "The bands have a gap of 1.12 eV, against a gap of 0.48 eV in r²SCAN with spin–orbit coupling.", "Within 0.3 eV of their top, the valence bands have maxima at the zone-boundary point k = (0, 1, 0.5) (one valley). Here k is in the reciprocal axes of the conventional cell. Valleys with a barrier of under 15 meV between them count as one.", "The undoped crystal's own electrons and holes change the coefficient by 10 μV/K or more up to 10¹⁸ per cm³ at 900 K, and the second set's often at heavier doping and lower temperature too. Those values hang on the gap, and on giving electrons and holes the same relaxation time.", "The undoped values hang on the gap, and the coefficient above all on the assumption that electrons and holes have the same relaxation time. At 600 K the two sets disagree even in its sign, so the bands alone don't settle it. At 600 K they hold only for a perfect crystal, since a real one's defects can outnumber so few carriers. At 600 K the coefficient can be tens of μV/K off, since the sums count no state over 18 kT from the Fermi level. At 300 K the gap is too wide for the sums to give them.", "The values without an axis are for grains of all orientations side by side. It can conduct under 5% as well along a and along b as it does at best, so the coefficient there is of little use, and a few carriers of the other sign can set it."]}, "run_times": {"this_property": ["r²SCAN+SOC single point with band energies, 9 runs (10 atoms, 150 k-points): from 9 s (bands at 25 k-points) to 25 s (bands at 127 k-points) on 16 vCPUs (AMD EPYC), summing to 2.2 min.", "Gaussian-process model of a hybrid's correction to the bands, 4 runs: 1 to 2 s each on 4 vCPUs (Intel Xeon), summing to 5 s.", "HSE06+SOC single point with band energies, 3 runs (10 atoms, 54 k-points, light settings): from 72 s (bands at 12 k-points) to 88 s (bands at 18 k-points) on 16 vCPUs (AMD EPYC), summing to 3.9 min.", "BoltzTraP2, band interpolation and Boltzmann transport (10 atoms, 4 bands, 495 irreducible k-points): 20 s on 4 vCPUs (Intel Xeon).", "BoltzTraP2, band interpolation and search for valleys (10 atoms, 4 bands, 495 irreducible k-points): 19 s on 4 vCPUs (Intel Xeon).", "Together these used 1.7 vCPU-hours."]}}